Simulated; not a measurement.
{"reaction": "[CuH]2 → 2 CuH", "what": "Splitting the dimer of copper monohydride, in the gas", "about": "Each species is calculated as one uncharged molecule in vacuum, in its lowest form found, whatever its form in a real solid, liquid or vapour. Molecules are chosen to fill series, and some have never been made.", "series": ["Splitting the dimer of MH, in the gas", "Splitting the dimer of CuZ, in the gas"], "method": {"program": "The DFT code, in Gaussian basis sets, with all electrons and scalar relativity (X2C).", "structures": "Shapes, conformers and spins were searched with the learned potential OrbMol-v2. The lowest few of each spin were then relaxed in PBE0-D3(BJ), which also gave the harmonic vibrations. That used x2c-TZVPPall on C and H, and the energies' basis on other atoms.", "energies": "Single points on those structures, each with a search for lower electronic states, in x2c-TZVPPall (quadruple zeta from K on) with added diffuse functions, and with no counterpoise correction. Open shells are unrestricted, and so is a singlet where that lowers it. Each species has the spin that is lowest in ωB97M-V, which is the main method. ωB97M(2) is a double hybrid. Its second-order term can fail badly for a partly filled d shell, above all in the first row.", "CCSD(T)": "On restricted Hartree–Fock orbitals, in x2c-TZVPPall, plus MP2's change on going to x2c-QZVPPall with added diffuse functions. Hf to Hg instead have cc-pwCVTZ-PP and cc-pwCVQZ-PP, with core potentials. The valence is correlated, with any shells just under it, and the rest is frozen. It isn't extrapolated to a complete basis.", "thermal_terms": "An ideal gas at 1 bar, of rigid rotors with PBE0-D3(BJ)'s unscaled harmonic vibrations. The entropy of modes under about 100 cm⁻¹ is damped by Grimme's formula. Only one conformer counts, so entropies and free energies of floppy molecules are rough. All the methods share these terms, and the spin–orbit shift.", "charges_and_bond_orders": "Intrinsic charges and spin populations come from the DFT code's own form of intrinsic atomic orbitals, and bond orders are Wiberg–Mayer indices in similar orbitals.", "spin_orbit_coupling": "Only degenerate radicals' first-order lowering is counted, from their PBE0 orbitals, or for a free atom from the DFT code's built-in PBE atom."}, "check_against_measurements": "This reaction counts as unchecked, as the check had too few cases like it. On 20 measured enthalpies of splitting dimers (halides of Li, Na, K, Al, Ga, In, Sn and Fe, and Al2Me6), ωB97M-V is off by a mean of 5 kJ/mol (3.1%), and passes the marks that were set beforehand.", "check_of_the_search": "Of 139 random reactions that were searched again, with 2.5 times the effort and other random starts, 0 of 263 species and 2 of 32 saddles came out over 4 kJ/mol lower. The largest fall in a barrier was 41 kJ/mol (13%). The reaction enthalpies moved by a mean of 0.1 kJ/mol (0.04%). That leaves out 1 whose repeat hadn't ended.", "products_less_reactants": {"enthalpy_at_298_K_kJ_per_mol": {"ωB97M-V": 119.8, "PBE0-D3(BJ)": 124.7, "r²SCAN-D4": 145.0, "ωB97M(2)": 144.5, "CCSD(T)": 140.1}, "agreement": "The 5 values agree on its sign. They span 25 kJ/mol, or 21% of ωB97M-V's.", "its_parts_kJ_per_mol": {"ωB97M-V electronic energy": 126.2, "spin–orbit shift": 0.0, "PBE0-D3(BJ) zero-point energy": -10.8, "heating to 298 K": 4.3}, "PBE0-D3(BJ)_entropy_at_298_K_J_per_mol_K": 111, "ωB97M-V_Gibbs_energy_at_1_bar_kJ_per_mol": {"298 K": 87, "500 K": 64, "700 K": 42}, "D3(BJ)_dispersion's_part_of_PBE0's_value_kJ_per_mol": 3.9}, "ceilings_on_the_rate": {"method": "A rough ceiling, as no path was searched: the equilibrium constant, times the rate at which the two products would rejoin if every collision of hard spheres 5 Å across did so, and at most kT/h. A barrier to rejoining, a change of spin or the need to line up makes the real rate lower, perhaps by powers of ten. It's the forward rate alone, in the high-pressure limit, so a small molecule at a reactor's pressure can be far slower, and a surface far faster. The rates aren't checked against measurements, and an error of 10 kJ/mol changes one 8-fold at 300 °C. The methods share their entropies, whose error can be tenfold too, and isn't in the spread.", "200 °C": {"log10_of_the_rate_per_s": {"ωB97M-V": 2.1, "PBE0-D3(BJ)": 1.6, "r²SCAN-D4": -0.7, "ωB97M(2)": -0.6, "CCSD(T)": -0.1}, "spread_across_methods_in_powers_of_ten": 2.8, "in_ωB97M-V": {"set_by": "the products' parting", "ΔH_kJ_per_mol": 120, "log10_of_the_prefactor_of_exp(−ΔH/RT)_per_s": 15.4}}, "300 °C": {"log10_of_the_rate_per_s": {"ωB97M-V": 4.4, "PBE0-D3(BJ)": 3.9, "r²SCAN-D4": 2.1, "ωB97M(2)": 2.1, "CCSD(T)": 2.5}, "spread_across_methods_in_powers_of_ten": 2.3, "in_ωB97M-V": {"set_by": "the products' parting", "ΔH_kJ_per_mol": 120, "log10_of_the_prefactor_of_exp(−ΔH/RT)_per_s": 15.3}}, "400 °C": {"log10_of_the_rate_per_s": {"ωB97M-V": 6.0, "PBE0-D3(BJ)": 5.6, "r²SCAN-D4": 4.0, "ωB97M(2)": 4.1, "CCSD(T)": 4.4}, "spread_across_methods_in_powers_of_ten": 2.0, "in_ωB97M-V": {"set_by": "the products' parting", "ΔH_kJ_per_mol": 119, "log10_of_the_prefactor_of_exp(−ΔH/RT)_per_s": 15.2}}}, "species": [{"species": "[CuH]2", "name": "copper monohydride dimer", "formula": "H2Cu2", "spin": "singlet", "spins_tried": ["singlet", "quintet"], "starts_relaxed": {"by the learned potential": 54, "by DFT, until clearly higher": 5}, "in_PBE0-D3(BJ)": {"bonds_to_the_centre": [{"ligand": "H", "count": 1, "binds": "bridging", "distances_Å": {"Cu–H": [1.548, 1.638]}, "sum_of_those_bonds'_orders": 0.79, "ligand's_intrinsic_charge_e": -0.34}, {"ligand": "H", "count": 1, "distances_Å": {"Cu–H": 1.509}, "bond_order": 0.69, "relaxed_force_constant_N_per_m": 202, "ligand's_intrinsic_charge_e": -0.43}], "angles_degrees": {"H–Cu–H": [177]}, "distance_between_the_centres_Å": 2.345, "bond_order_between_the_centres": 0.3, "centre's_charge_e": {"intrinsic": 0.32, "Bader": 0.25}, "dipole_moment_D": 5.64, "highest_filled_level_eV": -6.16, "orbital_gap_eV": 3.23, "zero_point_energy_kJ_per_mol": 34.1, "entropy_at_298_K_J_per_mol_K": 281, "strongest_harmonic_infrared_bands_[cm⁻¹,km/mol]": [[180, 38], [355, 118], [522, 112], [1178, 159], [1876, 92]], "atoms_Å": "Cu 0.000 0.000 0.000; H 1.173 1.009 0.538; Cu 0.670 1.020 2.002; H -1.054 -0.925 -0.557"}}, {"species": "CuH", "name": "copper monohydride", "formula": "HCu", "spin": "singlet", "spins_tried": ["singlet", "triplet"], "starts_relaxed": {"by the learned potential": 14, "by DFT, until clearly higher": 2}, "in_PBE0-D3(BJ)": {"bonds_to_the_centre": [{"ligand": "H", "count": 1, "distances_Å": {"Cu–H": 1.461}, "bond_order": 0.94, "relaxed_force_constant_N_per_m": 223, "ligand's_intrinsic_charge_e": -0.25}], "centre's_charge_e": {"intrinsic": 0.25, "Bader": 0.21}, "dipole_moment_D": 2.61, "highest_filled_level_eV": -6.66, "orbital_gap_eV": 4.7, "zero_point_energy_kJ_per_mol": 11.7, "entropy_at_298_K_J_per_mol_K": 196, "strongest_harmonic_infrared_bands_[cm⁻¹,km/mol]": [[1954, 57]], "atoms_Å": "Cu 0.000 0.000 0.000; H -1.442 0.007 -0.235"}}], "notes_on_the_results": {"remarks": ["The dimer is bridged by 1 H."]}, "run_times": ["search over shapes, conformers and spins, with the learned potential OrbMol-v2, 2 runs (2 to 4 atoms): 13 to 31 s each on 4 vCPUs (AMD EPYC).", "PBE0-D3(BJ) relaxations and vibrations, in the DFT code, 2 runs (2 to 4 atoms): 21 to 161 s each on 4 vCPUs (AMD EPYC).", "single points in four functionals, with PBE0's charges and bond orders, in the DFT code, 2 runs (2 to 4 atoms): 40 to 116 s each on 4 vCPUs (AMD EPYC).", "CCSD(T) in a triple-zeta basis, and MP2 in a quadruple-zeta one, in the DFT code (4 atoms): 24 s on 8 vCPUs (AMD EPYC).", "CCSD(T) in a triple-zeta basis, and MP2 in a quadruple-zeta one, in the DFT code (2 atoms): 7 s on 4 vCPUs (AMD EPYC)."]}